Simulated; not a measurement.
{"formula": "CuAl3As2Se2", "space_group": "P-4m2", "property": "point defect", "of": {"defect": "Fe on Cu's site"}, "method": {"name": "HSE06 supercell at one k-point, with the atoms held where r²SCAN left them after a search in PBEsol, and corrected for its size", "program": "VASP 6.6.1, with our DFT code for the band gap and the permittivities, and pydefect 0.10.1 for the correction", "known_error": "Twelve levels of V to Ni in five semiconductors, none an oxide or halide, lay 0.2 eV too near the valence band on average and up to 0.75."}, "notes": ["Charges from +3 to −1 were calculated, in a supercell of 64 atoms whose images lie 11.2 Å apart. There, at one mean-value k-point, away from Γ, VASP relaxed 26 defect structures with PBEsol, and then, with r²SCAN, the best at each charge that the defect held. A relaxation stops, often at its first step in the second functional, once it is predicted to gain under 4 meV more in the first or 8 meV in the second, and that gain is counted. One that runs out of steps may have up to 50 meV left. The size correction (after Kumagai and Oba) uses a static permittivity of 9.4 to 9.7 by axis.", "Where Fe has a partly filled d or f shell, its levels are less sure, since its structures and spins come from semilocal functionals, and a hybrid too can misplace such a shell.", "Only the nearest neighbours are listed, so longer bonds may be left out.", "The remaining notes are on the crystal's structure and ground state.", "r²SCAN puts Cu's and Ag's filled d levels too high, so such a compound's gap is typically 0.6 to 1.1 eV too narrow, and can close."], "structure": {"cell": {"a": 3.972, "c": 11.271}, "sites": [["Cu", "1a", 0, 0, 0], ["Al", "1d", 0, 0, 0.5], ["Al", "2f", 0.5, 0.5, 0.2469], ["As", "2g", 0, 0.5, 0.3728], ["Se", "2g", 0, 0.5, 0.8779]], "relaxed_in": "r²SCAN", "starting_structure": "a calculated one, made by putting other elements into a structure from the Materials Project or the Crystallography Open Database and relaxing it with the learned potential PET-OMat"}, "values": {"host_band_gap_eV": 2.03, "stable_charges": [1, 0], "transition_levels": [{"charges": "+1/0", "above_valence_band_eV": 1.41, "below_conduction_band_eV": 0.62}]}, "ground_state": {"method": "r²SCAN", "program": "our DFT code", "energy_above_hull_meV_per_atom": 10, "magnetic_order": "none"}, "notes_on_the_results": {"notes": ["VASP then ran HSE06 on three of the defect's structures and on the perfect cell, with the atoms held. Those are the states that were stable in r²SCAN or might become so, with any other spin that lay lowest in PBEsol but that neither of the two could hold, and the hybrid hasn't tested any other charge. The valence-band top is the perfect cell's highest level, moved by r²SCAN's step from its k-point to the true top, and the gap of 2.0 eV is HSE06's by our DFT code.", "As the Fermi level rises through the gap, the defect's charge goes from +1 to 0. (+1/0) lies 1.41 eV above the valence-band top and 0.62 eV below the conduction-band bottom. No negative state was found to be stable in the gap.", "Counting from the valence-band top, the study from r²SCAN's energies, in the same gap, has (+1/0) at 1.26 eV.", "At a charge of +1, with four unpaired electrons and 95% of the atoms' spin on one Fe, it has 4 Se at 2.45 Å, where Cu had 4 Se at 2.42 Å. At a charge of 0, with three unpaired electrons and 99% of the atoms' spin on one Fe, it has 4 Se at 2.44 Å, where Cu had 4 Se at 2.42 Å.", "In HSE06 some of the charge is in a band at a charge of +3, so that state is left out."]}, "run_times": {"this_property": ["Our DFT code, r²SCAN single point (8 atoms, 50 k-points): 8 s on 4 vCPUs (AMD EPYC).", "Our DFT code, HSE06 single point with band energies (8 atoms, 147 k-points, bands at 3 k-points): 88 s on 16 vCPUs (AMD EPYC).", "Our DFT code, r²SCAN single point with band energies (8 atoms, 150 k-points, bands at 4 k-points): 13 s on 4 vCPUs (AMD EPYC).", "Our DFT code, r²SCAN DFPT Γ-point phonons, permittivity and Born charges with their ground state (8 atoms, 128 k-points, further k-points of its own for the field's response): 41 s on 16 vCPUs (AMD EPYC).", "pydefect, finite-size charge corrections, 29 runs: 2 to 3 s each on 4 vCPUs, summing to 66 s.", "Its runs, timed or not, include those on the perfect crystal, and the semilocal search for the defect's structures."]}}